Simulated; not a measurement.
{"series": "A free film of a compound in the phase polar orthorhombic (Pca2₁) with (010) faces, 6 layers of cations thick, in a 2×1 cell, at its crystal's own lattice, bare, doped with 1 × (1 Sr for the host's cation and 1 O vacancy) in the cell", "what_changes": "the compound", "about": "These values are gathered from the members' own records, and the series may have further members that aren't given here. A pair of members is compared in the methods that have both. The methods disagree on it if two put it in opposite orders, each by more than any stated margin, and it's otherwise too close to tell if one is within that margin. Signs are counted likewise. A percentage is null where the mean size is within the margin. Agreement between methods doesn't show that they're right.", "quantities": [{"quantity": "the segregation energy from the middle to the top layer, in eV for each atom of the first-named dopant", "methods_and_checks": ["Single points, in VASP unless another code is named, on r²SCAN+rVV10 structures that the learned potential PET-MAD searched, at 0 K with static nuclei. One-shot HSE06 is HSE06's energy and levels on r²SCAN+rVV10's orbitals, without self-consistency. Each member is in the lowest form that was found to keep its phase and its dopants' depth, and their sites in those needn't be alike. r²SCAN+rVV10's segregation energies, against 4 estimated from annealed surfaces (Y in ZrO2 and Al2O3, Ca in MgO and Mg in Al2O3): 143% off on average (our mark is 50%), and 3 are too large in size; 4 of 4 have the right sign. This missed our marks. Their trends across dopants, and the solution energies, are unchecked. A search with twice the effort, from another seed, found a lower form, by over 0.05 eV a cell, in 3 of 35 of the dopants' depths that keep their phase. The largest gain was 1.05 eV a cell, or 70% of their mean solution energy."], "members": [{"member": "ZrO2", "note": "Its record lists doubts. With the dopants in the middle, the bonds of a face's layer change by 0.38 Å, though the film passes our mark, so the values that count from it include that rearrangement.", "r²SCAN+rVV10": -0.995, "r²SCAN": -0.913, "PBEsol": -0.714, "LDA": -0.748, "one-shot HSE06": -0.821}, {"member": "Hf0.5Zr0.5O2", "note": "Its record lists doubts. With the dopants in the middle, the bonds of a face's layer change by 0.37 Å, though the film passes our mark, so the values that count from it include that rearrangement.", "r²SCAN+rVV10": -1.105, "r²SCAN": -1.005, "PBEsol": -0.839, "LDA": -0.857, "one-shot HSE06": -0.891}], "agreement": {"margin": 0.03, "all methods": {"on_each_member's_sign": {"agree": 2, "disagree": 0}, "on_each_pair's_order": {"agree": 1, "disagree": 0}}, "r²SCAN against r²SCAN+rVV10": {"on_each_member's_sign": {"agree": 2, "disagree": 0}, "on_each_pair's_order": {"agree": 1, "disagree": 0}, "mean_difference": 0.091, "mean_absolute_difference_as_percent_of_the_mean_size": 8.7, "mean_absolute_difference_in_changes_between_members_as_percent_of_their_mean_size": 16.4}, "PBEsol against r²SCAN+rVV10": {"on_each_member's_sign": {"agree": 2, "disagree": 0}, "on_each_pair's_order": {"agree": 1, "disagree": 0}, "mean_difference": 0.274, "mean_absolute_difference_as_percent_of_the_mean_size": 26.0, "mean_absolute_difference_in_changes_between_members_as_percent_of_their_mean_size": 13.6}, "LDA against r²SCAN+rVV10": {"on_each_member's_sign": {"agree": 2, "disagree": 0}, "on_each_pair's_order": {"agree": 1, "disagree": 0}, "mean_difference": 0.247, "mean_absolute_difference_as_percent_of_the_mean_size": 23.6, "mean_absolute_difference_in_changes_between_members_as_percent_of_their_mean_size": 0.9}, "one-shot HSE06 against r²SCAN+rVV10": {"on_each_member's_sign": {"agree": 2, "disagree": 0}, "on_each_pair's_order": {"agree": 1, "disagree": 0}, "mean_difference": 0.194, "mean_absolute_difference_as_percent_of_the_mean_size": 18.5, "mean_absolute_difference_in_changes_between_members_as_percent_of_their_mean_size": 36.4}}}, {"quantity": "the segregation energy from the middle to the second layer, in eV for each atom of the first-named dopant", "methods_and_checks": ["Single points, in VASP unless another code is named, on r²SCAN+rVV10 structures that the learned potential PET-MAD searched, at 0 K with static nuclei. One-shot HSE06 is HSE06's energy and levels on r²SCAN+rVV10's orbitals, without self-consistency. Each member is in the lowest form that was found to keep its phase and its dopants' depth, and their sites in those needn't be alike. r²SCAN+rVV10's segregation energies, against 4 estimated from annealed surfaces (Y in ZrO2 and Al2O3, Ca in MgO and Mg in Al2O3): 143% off on average (our mark is 50%), and 3 are too large in size; 4 of 4 have the right sign. This missed our marks. Their trends across dopants, and the solution energies, are unchecked. A search with twice the effort, from another seed, found a lower form, by over 0.05 eV a cell, in 3 of 35 of the dopants' depths that keep their phase. The largest gain was 1.05 eV a cell, or 70% of their mean solution energy."], "members": [{"member": "ZrO2", "note": "Its record lists doubts. With the dopants in the middle, the bonds of a face's layer change by 0.38 Å, though the film passes our mark, so the values that count from it include that rearrangement.", "r²SCAN+rVV10": 0.221, "r²SCAN": 0.168, "PBEsol": 0.285, "LDA": 0.41, "one-shot HSE06": 0.159}, {"member": "Hf0.5Zr0.5O2", "note": "Its record lists doubts. With the dopants in the middle, the bonds of a face's layer change by 0.37 Å, though the film passes our mark, so the values that count from it include that rearrangement.", "r²SCAN+rVV10": 0.24, "r²SCAN": 0.184, "PBEsol": 0.272, "LDA": 0.428, "one-shot HSE06": 0.17}], "agreement": {"margin": 0.03, "all methods": {"on_each_member's_sign": {"agree": 2, "disagree": 0}, "on_each_pair's_order": {"agree": 0, "disagree": 0, "too_close_to_tell": 1}}, "r²SCAN against r²SCAN+rVV10": {"on_each_member's_sign": {"agree": 2, "disagree": 0}, "on_each_pair's_order": {"agree": 0, "disagree": 0, "too_close_to_tell": 1}, "mean_difference": -0.0545, "mean_absolute_difference_as_percent_of_the_mean_size": 23.6, "mean_absolute_difference_in_changes_between_members_as_percent_of_their_mean_size": null}, "PBEsol against r²SCAN+rVV10": {"on_each_member's_sign": {"agree": 2, "disagree": 0}, "on_each_pair's_order": {"agree": 0, "disagree": 0, "too_close_to_tell": 1}, "mean_difference": 0.048, "mean_absolute_difference_as_percent_of_the_mean_size": 20.8, "mean_absolute_difference_in_changes_between_members_as_percent_of_their_mean_size": null}, "LDA against r²SCAN+rVV10": {"on_each_member's_sign": {"agree": 2, "disagree": 0}, "on_each_pair's_order": {"agree": 0, "disagree": 0, "too_close_to_tell": 1}, "mean_difference": 0.189, "mean_absolute_difference_as_percent_of_the_mean_size": 81.8, "mean_absolute_difference_in_changes_between_members_as_percent_of_their_mean_size": null}, "one-shot HSE06 against r²SCAN+rVV10": {"on_each_member's_sign": {"agree": 2, "disagree": 0}, "on_each_pair's_order": {"agree": 0, "disagree": 0, "too_close_to_tell": 1}, "mean_difference": -0.066, "mean_absolute_difference_as_percent_of_the_mean_size": 28.6, "mean_absolute_difference_in_changes_between_members_as_percent_of_their_mean_size": null}}}, {"quantity": "the segregation energy from the second to the top layer, in eV for each atom of the first-named dopant", "methods_and_checks": ["Single points, in VASP unless another code is named, on r²SCAN+rVV10 structures that the learned potential PET-MAD searched, at 0 K with static nuclei. One-shot HSE06 is HSE06's energy and levels on r²SCAN+rVV10's orbitals, without self-consistency. Each member is in the lowest form that was found to keep its phase and its dopants' depth, and their sites in those needn't be alike. r²SCAN+rVV10's segregation energies, against 4 estimated from annealed surfaces (Y in ZrO2 and Al2O3, Ca in MgO and Mg in Al2O3): 143% off on average (our mark is 50%), and 3 are too large in size; 4 of 4 have the right sign. This missed our marks. Their trends across dopants, and the solution energies, are unchecked. A search with twice the effort, from another seed, found a lower form, by over 0.05 eV a cell, in 3 of 35 of the dopants' depths that keep their phase. The largest gain was 1.05 eV a cell, or 70% of their mean solution energy."], "members": [{"member": "ZrO2", "note": "Its record lists doubts. With the dopants in the middle, the bonds of a face's layer change by 0.38 Å, though the film passes our mark, so the values that count from it include that rearrangement.", "r²SCAN+rVV10": -1.216, "r²SCAN": -1.081, "PBEsol": -1.0, "LDA": -1.158, "one-shot HSE06": -0.979}, {"member": "Hf0.5Zr0.5O2", "note": "Its record lists doubts. With the dopants in the middle, the bonds of a face's layer change by 0.37 Å, though the film passes our mark, so the values that count from it include that rearrangement.", "r²SCAN+rVV10": -1.345, "r²SCAN": -1.188, "PBEsol": -1.111, "LDA": -1.284, "one-shot HSE06": -1.06}], "agreement": {"margin": 0.03, "all methods": {"on_each_member's_sign": {"agree": 2, "disagree": 0}, "on_each_pair's_order": {"agree": 1, "disagree": 0}}, "r²SCAN against r²SCAN+rVV10": {"on_each_member's_sign": {"agree": 2, "disagree": 0}, "on_each_pair's_order": {"agree": 1, "disagree": 0}, "mean_difference": 0.146, "mean_absolute_difference_as_percent_of_the_mean_size": 11.4, "mean_absolute_difference_in_changes_between_members_as_percent_of_their_mean_size": 17.1}, "PBEsol against r²SCAN+rVV10": {"on_each_member's_sign": {"agree": 2, "disagree": 0}, "on_each_pair's_order": {"agree": 1, "disagree": 0}, "mean_difference": 0.225, "mean_absolute_difference_as_percent_of_the_mean_size": 17.6, "mean_absolute_difference_in_changes_between_members_as_percent_of_their_mean_size": 14.0}, "LDA against r²SCAN+rVV10": {"on_each_member's_sign": {"agree": 2, "disagree": 0}, "on_each_pair's_order": {"agree": 1, "disagree": 0}, "mean_difference": 0.0595, "mean_absolute_difference_as_percent_of_the_mean_size": 4.6, "mean_absolute_difference_in_changes_between_members_as_percent_of_their_mean_size": 2.3}, "one-shot HSE06 against r²SCAN+rVV10": {"on_each_member's_sign": {"agree": 2, "disagree": 0}, "on_each_pair's_order": {"agree": 1, "disagree": 0}, "mean_difference": 0.261, "mean_absolute_difference_as_percent_of_the_mean_size": 20.4, "mean_absolute_difference_in_changes_between_members_as_percent_of_their_mean_size": 37.2}}}, {"quantity": "the solution energy in the middle, against the dopants' and the host's own compounds, in eV for each atom of the first-named dopant", "methods_and_checks": ["Single points, in VASP unless another code is named, on r²SCAN+rVV10 structures that the learned potential PET-MAD searched, at 0 K with static nuclei. One-shot HSE06 is HSE06's energy and levels on r²SCAN+rVV10's orbitals, without self-consistency. Each member is in the lowest form that was found to keep its phase and its dopants' depth, and their sites in those needn't be alike. r²SCAN+rVV10's segregation energies, against 4 estimated from annealed surfaces (Y in ZrO2 and Al2O3, Ca in MgO and Mg in Al2O3): 143% off on average (our mark is 50%), and 3 are too large in size; 4 of 4 have the right sign. This missed our marks. Their trends across dopants, and the solution energies, are unchecked. A search with twice the effort, from another seed, found a lower form, by over 0.05 eV a cell, in 3 of 35 of the dopants' depths that keep their phase. The largest gain was 1.05 eV a cell, or 70% of their mean solution energy."], "members": [{"member": "ZrO2", "note": "Its record lists doubts. With the dopants in the middle, the bonds of a face's layer change by 0.38 Å, though the film passes our mark, so the values that count from it include that rearrangement.", "r²SCAN+rVV10": -0.214, "r²SCAN": -0.228, "PBEsol": -0.316, "LDA": -0.36, "one-shot HSE06": -0.241}, {"member": "Hf0.5Zr0.5O2", "note": "Its record lists doubts. With the dopants in the middle, the bonds of a face's layer change by 0.37 Å, though the film passes our mark, so the values that count from it include that rearrangement.", "r²SCAN+rVV10": -0.197, "r²SCAN": -0.214, "PBEsol": -0.277, "LDA": -0.337, "one-shot HSE06": -0.227}], "agreement": {"margin": 0.03, "all methods": {"on_each_member's_sign": {"agree": 2, "disagree": 0}, "on_each_pair's_order": {"agree": 0, "disagree": 0, "too_close_to_tell": 1}}, "r²SCAN against r²SCAN+rVV10": {"on_each_member's_sign": {"agree": 2, "disagree": 0}, "on_each_pair's_order": {"agree": 0, "disagree": 0, "too_close_to_tell": 1}, "mean_difference": -0.0155, "mean_absolute_difference_as_percent_of_the_mean_size": 7.5, "mean_absolute_difference_in_changes_between_members_as_percent_of_their_mean_size": null}, "PBEsol against r²SCAN+rVV10": {"on_each_member's_sign": {"agree": 2, "disagree": 0}, "on_each_pair's_order": {"agree": 0, "disagree": 0, "too_close_to_tell": 1}, "mean_difference": -0.091, "mean_absolute_difference_as_percent_of_the_mean_size": 44.3, "mean_absolute_difference_in_changes_between_members_as_percent_of_their_mean_size": null}, "LDA against r²SCAN+rVV10": {"on_each_member's_sign": {"agree": 2, "disagree": 0}, "on_each_pair's_order": {"agree": 0, "disagree": 0, "too_close_to_tell": 1}, "mean_difference": -0.143, "mean_absolute_difference_as_percent_of_the_mean_size": 69.6, "mean_absolute_difference_in_changes_between_members_as_percent_of_their_mean_size": null}, "one-shot HSE06 against r²SCAN+rVV10": {"on_each_member's_sign": {"agree": 2, "disagree": 0}, "on_each_pair's_order": {"agree": 0, "disagree": 0, "too_close_to_tell": 1}, "mean_difference": -0.0285, "mean_absolute_difference_as_percent_of_the_mean_size": 13.9, "mean_absolute_difference_in_changes_between_members_as_percent_of_their_mean_size": null}}}, {"quantity": "the solution energy in the top layer, against the dopants' and the host's own compounds, in eV for each atom of the first-named dopant", "methods_and_checks": ["Single points, in VASP unless another code is named, on r²SCAN+rVV10 structures that the learned potential PET-MAD searched, at 0 K with static nuclei. One-shot HSE06 is HSE06's energy and levels on r²SCAN+rVV10's orbitals, without self-consistency. Each member is in the lowest form that was found to keep its phase and its dopants' depth, and their sites in those needn't be alike. r²SCAN+rVV10's segregation energies, against 4 estimated from annealed surfaces (Y in ZrO2 and Al2O3, Ca in MgO and Mg in Al2O3): 143% off on average (our mark is 50%), and 3 are too large in size; 4 of 4 have the right sign. This missed our marks. Their trends across dopants, and the solution energies, are unchecked. A search with twice the effort, from another seed, found a lower form, by over 0.05 eV a cell, in 3 of 35 of the dopants' depths that keep their phase. The largest gain was 1.05 eV a cell, or 70% of their mean solution energy."], "members": [{"member": "ZrO2", "note": "Its record lists doubts. With the dopants in the middle, the bonds of a face's layer change by 0.38 Å, though the film passes our mark, so the values that count from it include that rearrangement.", "r²SCAN+rVV10": -1.209, "r²SCAN": -1.141, "PBEsol": -1.03, "LDA": -1.109, "one-shot HSE06": -1.061}, {"member": "Hf0.5Zr0.5O2", "note": "Its record lists doubts. With the dopants in the middle, the bonds of a face's layer change by 0.37 Å, though the film passes our mark, so the values that count from it include that rearrangement.", "r²SCAN+rVV10": -1.302, "r²SCAN": -1.219, "PBEsol": -1.116, "LDA": -1.194, "one-shot HSE06": -1.118}], "agreement": {"margin": 0.03, "all methods": {"on_each_member's_sign": {"agree": 2, "disagree": 0}, "on_each_pair's_order": {"agree": 1, "disagree": 0}}, "r²SCAN against r²SCAN+rVV10": {"on_each_member's_sign": {"agree": 2, "disagree": 0}, "on_each_pair's_order": {"agree": 1, "disagree": 0}, "mean_difference": 0.0755, "mean_absolute_difference_as_percent_of_the_mean_size": 6.0, "mean_absolute_difference_in_changes_between_members_as_percent_of_their_mean_size": 16.1}, "PBEsol against r²SCAN+rVV10": {"on_each_member's_sign": {"agree": 2, "disagree": 0}, "on_each_pair's_order": {"agree": 1, "disagree": 0}, "mean_difference": 0.182, "mean_absolute_difference_as_percent_of_the_mean_size": 14.5, "mean_absolute_difference_in_changes_between_members_as_percent_of_their_mean_size": 7.5}, "LDA against r²SCAN+rVV10": {"on_each_member's_sign": {"agree": 2, "disagree": 0}, "on_each_pair's_order": {"agree": 1, "disagree": 0}, "mean_difference": 0.104, "mean_absolute_difference_as_percent_of_the_mean_size": 8.3, "mean_absolute_difference_in_changes_between_members_as_percent_of_their_mean_size": 8.6}, "one-shot HSE06 against r²SCAN+rVV10": {"on_each_member's_sign": {"agree": 2, "disagree": 0}, "on_each_pair's_order": {"agree": 1, "disagree": 0}, "mean_difference": 0.166, "mean_absolute_difference_as_percent_of_the_mean_size": 13.2, "mean_absolute_difference_in_changes_between_members_as_percent_of_their_mean_size": 38.7}}}, {"quantity": "the change in the top's vacuum level over the bottom's, with the dopants in the top layer, in eV", "methods_and_checks": ["Single points, in VASP unless another code is named, on r²SCAN+rVV10 structures that the learned potential PET-MAD searched, at 0 K with static nuclei. One-shot HSE06 is HSE06's energy and levels on r²SCAN+rVV10's orbitals, without self-consistency. Each member is in the lowest form that was found to keep its phase and its dopants' depth, and their sites in those needn't be alike. It hasn't been checked against measurements. A search with twice the effort, from another seed, found a lower form, by over 0.05 eV a cell, in 3 of 35 of the dopants' depths that keep their phase. The largest gain was 1.05 eV a cell, or 70% of their mean solution energy. A doped film often has several nearly tied forms, and which is lowest can change the vacuum's step by 1 eV, or as much as its whole size."], "members": [{"member": "ZrO2", "note": "Its record lists doubts. With the dopants in the middle, the bonds of a face's layer change by 0.38 Å, though the film passes our mark, so the values that count from it include that rearrangement.", "r²SCAN+rVV10": -1.39, "r²SCAN": -1.4, "PBEsol": -1.3, "LDA": -1.31}, {"member": "Hf0.5Zr0.5O2", "note": "Its record lists doubts. With the dopants in the middle, the bonds of a face's layer change by 0.37 Å, though the film passes our mark, so the values that count from it include that rearrangement.", "r²SCAN+rVV10": -1.51, "r²SCAN": -1.52, "PBEsol": -1.41, "LDA": -1.41}], "agreement": {"margin": 0.05, "all methods": {"on_each_member's_sign": {"agree": 2, "disagree": 0}, "on_each_pair's_order": {"agree": 1, "disagree": 0}}, "r²SCAN against r²SCAN+rVV10": {"on_each_member's_sign": {"agree": 2, "disagree": 0}, "on_each_pair's_order": {"agree": 1, "disagree": 0}, "mean_difference": -0.01, "mean_absolute_difference_as_percent_of_the_mean_size": 0.7, "mean_absolute_difference_in_changes_between_members_as_percent_of_their_mean_size": 0.0}, "PBEsol against r²SCAN+rVV10": {"on_each_member's_sign": {"agree": 2, "disagree": 0}, "on_each_pair's_order": {"agree": 1, "disagree": 0}, "mean_difference": 0.095, "mean_absolute_difference_as_percent_of_the_mean_size": 6.6, "mean_absolute_difference_in_changes_between_members_as_percent_of_their_mean_size": 8.3}, "LDA against r²SCAN+rVV10": {"on_each_member's_sign": {"agree": 2, "disagree": 0}, "on_each_pair's_order": {"agree": 1, "disagree": 0}, "mean_difference": 0.09, "mean_absolute_difference_as_percent_of_the_mean_size": 6.2, "mean_absolute_difference_in_changes_between_members_as_percent_of_their_mean_size": 16.7}}}]}